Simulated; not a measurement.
{"formula": "Nb2O5", "space_group": "C2/m", "property": "doping limits", "method": {"name": "r²SCAN supercells of the charged native defects, at one k-point, corrected for their size, and set against HSE06's band edges, with the energies of some that come near setting a limit from a larger supercell of 140 atoms", "program": "VASP 6.6.1, with our DFT code for the band edges and the permittivity, and pydefect 0.10.1 for the correction", "known_error": "Where two crystals' limits differed by 0.75 eV or more, the one with the lower value had reached the higher measured carrier density in 26 of 26 p-type pairs, mostly against three oxides, and 36 of 47 n-type ones, and in wide gaps the limits can be too hopeful by 0.7 eV or more."}, "notes": ["The limits are from vacancies of Nb and O; interstitial Nb and O; the antisites O on Nb and Nb on O. Net charges are in brackets, with any spin. With its electrons paired, each is taken at its usual charges, or, if it has none, at growing charges of both signs, up to one that is too great for it, and beyond 4 only as far as its ions' full charges lead. Unpaired electrons are tried where one of those states has a level for them. A listed state needn't be the defect's stable one anywhere in the gap, and at a high charge may include carriers that the host traps beside it. The supercell has 63 atoms, and its images lie 9.5 Å apart. There, at one mean-value k-point, away from Γ, VASP relaxed 63 defect structures with PBEsol, and then, with r²SCAN, each defect's best at each charge that it held. A relaxation stops, often at its first step in the second functional, once it is predicted to gain under 4 meV more in the first or 8 meV in the second, and that gain is counted. One that runs out of steps may have up to 50 meV left. The size correction (after Kumagai and Oba) uses a static permittivity of 12 to 27 by axis.", "A limit is the Fermi level at which the first of these native defects costs nothing, and says nothing of whether a dopant dissolves or is shallow.", "Aligned by the mean electrostatic potential, HSE06's valence-band top lies 0.70 eV below r²SCAN's, and its conduction-band bottom 0.34 eV above r²SCAN's, whose gap is 2.69 eV with the supercell's settings. HSE06 can make a gap this wide too narrow, and both limits too hopeful. In our tests the limits were up to 0.7 eV too hopeful in main-group oxides and nitrides, and the gaps fell shortest in salts, while those of titanates and a tantalate were about right. The chemical potentials are bounded by the crystal's competing phases, calculated in our DFT code with r²SCAN at 0 K, and by O₂ at 1000 K and 1 bar, with free energies from CODATA and the NIST-JANAF tables. Any lower form of its own formula is ignored.", "The remaining notes are on the crystal's structure and ground state.", "The gap in r²SCAN is typically 20 to 30% too narrow, by our tests."], "caution": "The crystal's structure or ground state is in some doubt; see the notes after the results.", "values": {"host_band_gap_eV": 3.72, "p_type_limit_above_valence_band_eV": 1.64, "n_type_limit_below_conduction_band_eV": 0.22, "growth_for_these_limits": "the best for each doping"}, "structure": {"cell": {"a": 12.895, "b": 3.824, "c": 3.983, "beta": 90.7}, "sites": [["Nb", "4i", 0.1463, 0, 0.0664], ["O", "2a", 0, 0, 0], ["O", "4i", 0.1487, 0, 0.512], ["O", "4i", 0.3152, 0, 0.996]], "relaxed_in": "r²SCAN", "starting_structure": "a calculated one from the Materials Project"}, "ground_state": {"method": "r²SCAN", "program": "our DFT code", "energy_above_hull_meV_per_atom": 8, "magnetic_order": "none"}, "notes_on_the_results": {"notes": ["With r²SCAN, VASP also relaxed the defects that come within 0.2 eV of setting a limit in a larger supercell, of 140 atoms whose images lie 12.9 Å apart, and corrected them likewise. That changed their energies by +0.05 eV for the O vacancy (2+), +0.51 eV for interstitial Nb (5+) and +0.28 eV for interstitial O (2−). The results include those changes, while the structures and the other defects' energies are the first cell's. The first cell alone gave a p-type limit of 1.67 eV and an n-type limit of 0.36 eV. In our tests, doubling the cell once more moved such defects' pinning levels by 0.03 eV on average, either way, and by 0.16 at most.", "p-type limit: 1.64 eV, counted from the valence-band top into the gap. With the Fermi level there, the O vacancy (2+) costs nothing. This is in the growth that favours p-type doping most, with chemical potentials, counted from the elements at 0 K, of −7.33 eV for Nb and −1.10 eV for O, in equilibrium with O₂ gas at 1000 K and 1 bar.", "In that growth, with the Fermi level at the valence-band top, the formation energies, in the order in which the donors would pin it, are −3.29 eV for the O vacancy (2+), −7.28 eV for interstitial Nb (5+), −5.19 eV for interstitial Nb (4+, spin 1/2), −6.10 eV for Nb on O (6+, spin 1/2), −3.47 eV for Nb on O (5+), −1.16 eV for Nb on O (4+, spin 1/2), 1.40 eV for Nb on O (3+), 4.80 eV for Nb on O (2+, spin 1/2) and 7.78 eV for Nb on O (+). For O on Nb (+) and Nb on O (7+) there is only a rough estimate from PBEsol, by which each would pin the Fermi level later. Around the O vacancy (2+), its nearest Nb (at first 1.77 Å away) moves about 0.45 Å outwards.", "n-type limit: 0.22 eV, counted from the conduction-band bottom into the gap. With the Fermi level there, interstitial O (2−) costs nothing. By HSE06's edges that is too near the edge to tell whether n-type doping is hindered. This is in the growth that favours n-type doping most, with chemical potentials, counted from the elements at 0 K, of −2.98 eV for Nb and −2.84 eV for O, in equilibrium with solid Nb₁₂O₂₉ from the Materials Project.", "In that growth, with the Fermi level at the conduction-band bottom, the formation energies, in the order in which the acceptors would pin it, are −0.44 eV for interstitial O (2−), 2.19 eV for the Nb vacancy (5−), 4.08 eV for the Nb vacancy (4−, spin 1/2), 6.67 eV for O on Nb (5−), 6.56 eV for O on Nb (4−, spin 1/2), 5.67 eV for Nb on O (3−), 7.95 eV for O on Nb (3−), 5.33 eV for Nb on O (2−, spin 1/2), 8.88 eV for O on Nb (2−, spin 1/2), 5.84 eV for Nb on O (−) and 11.82 eV for O on Nb (−). Where a defect costs more at a greater charge, by these energies it never takes that charge with the Fermi level in the gap. For a lower form of O on Nb (−) there is only a rough estimate from PBEsol, by which it would pin the Fermi level later. Interstitial O (2−) has 2 Nb at 1.97 Å and 1 O at 2.40 Å, and one O atom has moved 1.2 Å away from it.", "O on Nb (3+), O on Nb (2+) and interstitial O (−) are left out, since each doesn't hold that charge here, and takes electrons from the valence band or from distant atoms. O on Nb (7−) and O on Nb (6−) are left out, since each doesn't hold that charge here, and gives electrons to the conduction band or to distant atoms. Whether a defect holds a charge was tested only in PBEsol or r²SCAN, so a state that is left out might be held with the Fermi level between r²SCAN's band edge and HSE06's. The n-type limit lies beyond r²SCAN's own band edge, so such a state could pin the Fermi level sooner. A hole or an electron in a wide orbital that is made of a band's own states is taken to move with that band's edge from r²SCAN to HSE06. The formation energies above include that change, which is 0.67 eV for Nb on O (−), 0.67 eV for Nb on O (3−) and 0.34 eV for Nb on O (2−, spin 1/2).", "The remaining notes are on the crystal's structure and ground state.", "The crystal lies 8 meV per atom above another structure of this formula, a measured one (COD 1528678) in space group C2/c."]}, "run_times": {"this_property": ["Our DFT code, r²SCAN single point (7 atoms, 100 k-points): 2 s on 4 vCPUs (AMD EPYC 9R45).", "Our DFT code, HSE06 single point with band energies (7 atoms, 100 k-points, bands at 3 k-points): 19 s on 16 vCPUs (AMD EPYC).", "Our DFT code, r²SCAN single point with band energies (7 atoms, 192 k-points, bands at 4 k-points): 5 s on 4 vCPUs (Intel Xeon Platinum 8488C).", "Our DFT code, r²SCAN DFPT Γ-point phonons, permittivity and Born charges with their ground state (7 atoms, 100 k-points, further k-points of its own for the field's response): 43 s on 4 vCPUs (Intel Xeon 6975P-C).", "pydefect, finite-size charge corrections, 89 runs: 2 to 3 s each on 4 vCPUs (AMD EPYC), summing to 3.2 min.", "Its runs, timed or not, include those on the perfect crystal, and any on an element, but not those behind its hull of competing phases."]}}